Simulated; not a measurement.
{"formula": "Sc6GeTe2Se3", "space_group": "C2/m", "property": "orbital make-up of the electronic states", "method": {"name": "r²SCAN, with Löwdin's projections of the states", "program": "our DFT code", "known_error": "In our tests on 61 crystals, our DFT code and VASP agreed within 0.05 eV on a centre and 1 point on a share nine times in ten, but another choice of orbitals often changes a share by 10 to 60% of itself, and typically moves a centre by 0.1 eV, or by 0.3 for an early metal's d and 0.7 for a metal's p."}, "notes": ["Our DFT code projects the states on free atoms' orbitals, made orthogonal by Löwdin's method, and our own script averages over energy, so counts and shares are approximate.", "A shell's centre is the mean energy of the middle 80% of its filled states, over all its element's atoms, and its marks are the means around their 10% and 90% points. Its count includes its share of the bonds, so a formally empty shell has one too.", "Energies are from the Fermi level, and states are counted down to −17 eV. A shell may have gaps between its marks, so its centre is a mean and needn't be a level. Weight in a distant band can pull a mark far out, and the centre too.", "Densities of states are of both spins, and are converged to about 5%, except beside narrow peaks and in dips. Those at the Fermi level are averaged over about 0.1 eV, so beside a steep edge they take in its tail.", "The rest of the states lies in shells that aren't named, such as most elements' outer s, or in no orbital, as between the atoms. Most metals' empty p shells aren't projected on, so their neighbours' counts and shares take in part of that weight.", "The d shell of Sc is wide enough to take in part of the neighbours' states, so its weight in the filled states and at the Fermi level can be too high.", "These states are calculated without spin–orbit coupling, which would split Se 4p and Te 5p."], "values": {"filled_shells": {"Sc 3d": {"electrons_per_atom": 1.9, "centre_eV": -2.91, "lower_mark_eV": null, "upper_mark_eV": -0.2}, "Ge 4s": {"electrons_per_atom": 1.4, "centre_eV": -8.99, "lower_mark_eV": -9.1, "upper_mark_eV": -7.4}, "Ge 4p": {"electrons_per_atom": 3.4, "centre_eV": -2.41, "lower_mark_eV": -4.7, "upper_mark_eV": -1.8}, "Te 5s": {"electrons_per_atom": 1.7, "centre_eV": -12.67, "lower_mark_eV": -13.0, "upper_mark_eV": -11.7}, "Te 5p": {"electrons_per_atom": 4.7, "centre_eV": -4.23, "lower_mark_eV": -5.9, "upper_mark_eV": -2.9}, "Se 4p": {"electrons_per_atom": 4.8, "centre_eV": -5.06, "lower_mark_eV": -6.3, "upper_mark_eV": -3.7}}, "states_at_the_fermi_level_per_eV_per_atom": 0.49, "mean_states_per_eV_per_atom_in_ranges_from_the_fermi_level": {"−1.5 to 0 eV": 0.23, "−0.3 to 0 eV": 0.48, "0 to 0.3 eV": 0.51, "0 to 1.5 eV": 1.13}, "shares_at_the_fermi_level_percent": {"Sc 3d": 88, "Se 4p": 2, "Te 5p": 2, "Ge 4p": 1, "the rest": 6}, "states_at_the_fermi_level_per_eV_per_atom_of_its_element": {"Sc 3d": 0.87, "Ge 4s": 0.003, "Ge 4p": 0.057, "Te 5s": 0.003, "Te 5p": 0.067, "Se 4p": 0.046}}, "structure": {"cell": {"a": 6.913, "b": 11.961, "c": 6.853, "beta": 109.58}, "sites": [["Sc", "4i", 0.2134, 0, 0.7356], ["Sc", "8j", 0.2367, 0.1511, 0.2593], ["Ge", "2a", 0, 0, 0], ["Te", "4g", 0, 0.335, 0], ["Se", "2d", 0, 0.5, 0.5], ["Se", "4h", 0, 0.1756, 0.5]], "relaxed_in": "r²SCAN", "starting_structure": "a calculated one from the Alexandria database"}, "ground_state": {"method": "r²SCAN", "program": "our DFT code", "energy_above_hull_meV_per_atom": 36, "magnetic_order": "none"}, "notes_on_the_results": {"notes": ["Part of Sc 3d lies far down, among the s bands, which pull its lower mark down to −7.8 eV, so that isn't given as a value.", "Within 1.5 eV of the Fermi level the density of states, per eV and atom and averaged over about 0.1 eV, is highest (2.34) at the upper end of that range. Within 1.5 eV of the Fermi level it is lowest (0.046) at −1.35 eV."]}, "run_times": {"this_property": ["Our DFT code, r²SCAN single point with density of states (12 atoms, 6×6×6 k-mesh, 1,440-point k-mesh for the density of states): 76 s on 16 vCPUs (AMD EPYC)."]}}